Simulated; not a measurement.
{"formula": "La2RhAgBi4", "space_group": "P-4m2", "property": "relaxed structure and formation energy", "method": {"name": "r²SCAN+rVV10", "program": "our DFT code"}, "notes": ["A learned potential took the relaxation's first steps, and DFT finished it. No distortion of lower symmetry was looked for, except any that an order of spins or orbitals brings, so the crystal may be unstable against one.", "The hull is built from a list of measured and predicted phases of these elements, in the same method. Most of those were relaxed by a learned potential and then loosely by DFT, which in a few left the potential's cell as it was.", "In our tests the cohesive energies of 22 transition metals missed by 0.4 eV per atom on average, and a compound carries its elements' errors in proportion.", "Without spin–orbit coupling, which lowers free atoms of Tl, Pb, Bi and Po, the cohesive energy is too high.", "The states at the Fermi level are averaged over about 0.1 eV.", "A label such as Bi1 counts that element's sites, in the structure's order.", "The formation energy is relative to double hcp La, fcc Rh, fcc Ag and rhombohedral Bi.", "Our list of phases has no other structure of this formula, so none was compared."], "structure": {"cell": {"a": 4.662, "c": 10.043}, "sites": [["La", "2g", 0, 0.5, 0.2393], ["Rh", "1a", 0, 0, 0], ["Ag", "1b", 0.5, 0.5, 0], ["Bi", "1c", 0.5, 0.5, 0.5], ["Bi", "1d", 0, 0, 0.5], ["Bi", "2g", 0, 0.5, 0.8433]], "relaxed_in": "r²SCAN+rVV10", "before_relaxation": {"source": "a calculated one from the Open Quantum Materials Database", "space_group": "P-4m2", "cell": {"a": 4.688, "c": 10.076}, "sites": [["La", "2g", 0, 0.5, 0.2373], ["Rh", "1a", 0, 0, 0], ["Ag", "1b", 0.5, 0.5, 0], ["Bi", "1c", 0.5, 0.5, 0.5], ["Bi", "1d", 0, 0, 0.5], ["Bi", "2g", 0, 0.5, 0.8365]]}}, "values": {"formation_energy_eV_per_atom": -0.655, "energy_above_hull_meV_per_atom": 85, "cohesive_energy_eV_per_atom": 4.11, "band_gap_eV": 0.0, "states_at_fermi_level_per_eV_per_atom": 0.61, "unenhanced_sommerfeld_coefficient_mJ_per_K2_per_mol_of_atoms": 1.43, "density_g_per_cm3": 10.08, "volume_Å3_per_atom": 27.28, "magnetic_order": "none", "formation_energy_with_spin_orbit_eV_per_atom": -0.639, "band_gap_with_spin_orbit_eV": 0.0, "states_at_fermi_level_with_spin_orbit_per_eV_per_atom": 0.71, "dimensions_of_bonding": 3, "is_polar": false, "nearest_neighbours_Å": {"Ag–Bi": 2.81, "Rh–Bi": 2.81, "Bi–Bi": 3.3, "La–Rh": 3.35}, "neighbours": {"La": "2 Rh at 3.35 Å, 2 Ag at 3.35 Å and 8 Bi (4 at 3.40 and 4 at 3.51 Å) [1 more Bi at 3.98 Å]", "Rh": "4 Bi at 2.81 Å, 4 Ag at 3.30 Å and 4 La at 3.35 Å", "Ag": "4 Bi at 2.81 Å, 4 Rh at 3.30 Å and 4 La at 3.35 Å", "Bi1": "4 Bi at 3.30 Å and 4 La at 3.51 Å", "Bi2": "4 Bi at 3.30 Å and 4 La at 3.51 Å", "Bi3": "2 Rh at 2.81 Å, 2 Ag at 2.81 Å and 4 La at 3.40 Å [1 more La at 3.98 Å]"}, "lowest_mixture_of_other_formulas": [{"formula": "LaBi", "space_group": "Fm-3m", "share_of_atoms": 0.5, "formation_energy_eV_per_atom": -1.305, "structure_is_from": "the Materials Project"}, {"formula": "RhBi2", "space_group": "P2_1/c", "share_of_atoms": 0.375, "formation_energy_eV_per_atom": -0.232, "structure_is_from": "the Materials Project"}, {"formula": "Ag", "share_of_atoms": 0.125}], "energy_above_that_mixture_meV_per_atom": 85}, "notes_on_the_results": {"notes": ["The values with spin–orbit coupling rest on a further run, with no atom moved. All the others leave it out. In our tests on six compounds, our DFT code and VASP differed by 0.01 eV per atom on average in the coupling's effect on the formation energy. The coupling's change in the states at the Fermi level is only rough, above all near a band's edge, since its tetrahedra aren't corrected for the bands' curvature.", "No lower state came from starting with parallel or opposed spins."], "on_the_method": {"known_error": "On compounds with a large volume per atom in our tests, it missed measured formation enthalpies by 0.06 eV per atom and volumes by 1.7% on average. Its competing phases and elements may have used any of our builds. Put on one zero, their energies agreed within 0.13 meV per atom in nine of ten, but about one magnetic run in fifty ended in another state."}}, "run_times": {"relaxation_and_ground_state": ["The learned potential PET-MAD, first guess at the structure, which DFT may not use (8 atoms): 17 s on 4 vCPUs (AMD EPYC).", "Our DFT code, r²SCAN+rVV10 single point, 6 runs (8 atoms): from 13 s (144 k-points, light settings) to 29 s (432 k-points) on 4 vCPUs (AMD EPYC), summing to 1.9 min.", "Our DFT code, r²SCAN+rVV10 single point, 3 runs (16 atoms, 72 k-points, spin-polarised, light settings): 16 to 21 s each on 16 vCPUs (AMD EPYC), summing to 54 s.", "Our DFT code, r²SCAN+rVV10 relaxation (8 atoms, 192 k-points, 6 steps): 16 s on 16 vCPUs (AMD EPYC).", "Our DFT code, r²SCAN+rVV10 single point with band energies (8 atoms, 196 k-points, bands at 121 k-points): 16 s on 16 vCPUs (AMD EPYC).", "Our DFT code, r²SCAN+rVV10 single point with density of states (8 atoms, 147 k-points, 1,176-point k-mesh for the density of states): 13 s on 16 vCPUs (AMD EPYC).", "Our DFT code, r²SCAN+rVV10+SOC single point with density of states (8 atoms, 147 k-points, 1,176-point k-mesh for the density of states): 40 s on 16 vCPUs (AMD EPYC).", "Together these used 46 vCPU-minutes."]}}